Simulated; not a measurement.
{"title": "A matched pair for the selective deposition of Ru: Ru(tmm)(CO)₃, with SiMe₃(NMe₂) as the inhibitor, on Ru(10-10) and on SiO₂", "precursor": "Ru(tmm)(CO)₃ [tricarbonyl(trimethylenemethane)ruthenium]", "inhibitor": "SiMe₃(NMe₂) [(dimethylamino)trimethylsilane]", "co-reactant": "H₂ [hydrogen]", "series": ["Selective deposition: Ru(tmm)(CO)₃ [tricarbonyl(trimethylenemethane)ruthenium], after SiMe₃(NMe₂) [(dimethylamino)trimethylsilane], on two surfaces. The first is each member in turn, and the second is amorphous SiO₂ with 4.1 OH per nm²"], "method": "Plane-wave PAW DFT, on periodic slabs. Learned potentials quenched any glass and proposed the poses and paths, and r²SCAN+rVV10 refined the lowest, so it gives the structures, bond lengths and charges. The other functionals' energies are single points on those structures, with hybrids only where the slab has a gap. A lower pose or path may exist, and only a few sorts of first reaction were searched. On a layer those were up to three sorts at what is left of the surface, and one attack on the inhibitor.", "known_errors": "Such calculations failed our test of whether they predict a measured selectivity. A kinetic rule, which we fixed beforehand, turned their energies into a call of growth on one surface, on the other, or with no selectivity. It was right for 22 of 50 published cases (44%), where always saying “no selectivity” is right for 25. Of the 25 selective cases it got 6 and had 3 backwards, and it called 9 of the other 25 selective. Where all the functionals agreed it was right for 19 of 38. On 24 further cases it got 11, as does that same guess. This tests the slabs, the energies and that rule together, and says nothing of any one energy's accuracy. The simpler comparisons of rates that are given here weren't tested themselves, and neither they nor the methods' agreement should be read as a forecast of whether or where a film grows. Each surface is one small, ideal patch, which is taken to stay as it is. A rate is that of the most reactive site that was found, however scarce, so a face with few such sites can seem as reactive as one with many. Steps, grain boundaries, dirt, later reactions, the precursor's decomposition in the gas and the growth of nuclei are left out, so a ratio of first steps' rates isn't a film's selectivity. This method's transition states missed our check against measurements: r²SCAN+rVV10 put 18 of 19, mostly of small molecules on silicon and metals, lower against the gas than experiments do, and was off by 0.38 eV on average (76% of their mean size, or 3.7 decades in a rate at 250 °C), and rev-vdW-DF2 by 0.30 eV (59%). A second check judged r²SCAN+rVV10's mean errors by pass marks that we fixed beforehand. Its measurements are mostly of small molecules, and its desorptions mostly of weakly bound ones, near 200 K. The 55 free-energy barriers to desorption from metals were 22% off, mostly too high, which passes, but is no better than guessing one value for all (rev-vdW-DF2 was 30% off, mostly too low, and misses). Without Au and Ag r²SCAN+rVV10's error is 32%, which would miss. The 31 on bare oxides and graphite were 18% off, which passes (rev-vdW-DF2 was 29% off, and misses). The 20 prefactors of desorption were 1.5 decades off, mostly too high, which only just passes, but is no better than guessing one value for all. The 16 free-energy barriers to a first reaction on metals were 26% off, mostly too low, which misses (rev-vdW-DF2 was 26% off, mostly too low, and misses). The 14 free-energy barriers to a layer's decomposition on metals were 51% off, mostly too high, which misses, and is no better than guessing one value for all (rev-vdW-DF2 was 50% off, and misses). The worst was four times too high, in a perfect layer that left its fragments no free site, and 3 more layers gave no value. The 10 chances that a precursor reacts at a collision were 4.2 decades off, too high in 8, which misses, and is no better than guessing one value for all (rev-vdW-DF2 was 4.0 decades off, too high in 8, and misses). About half of those references are our estimates from the dose that saturates a face, whereas the calculation is for its best site. The 12 chances that H₂ or CH₄ reacts at a collision with a metal were 1.6 decades off, too high in 12, which passes (rev-vdW-DF2 was 1.0 decades off, too high in 10, and passes). The 43 full layers' densities were 27% off, which misses. On metals the outcome was right for 42 of 43 molecules that react on heating, and 18 of 27 that leave whole, which misses. Another 5 of its slowest cases hadn't ended. No rate was checked for a precursor of Mo, Ru or Hf, on a native oxide, or for any precursor on a layer. The SiO₂ slab isn't in its lowest form. The values here count from the slab as it was prepared, unless they say otherwise.", "definitions": "Energies are electronic ones, in eV, with no zero-point term. A binding energy, a top and a reaction energy count from the surface and the molecule apart, and are negative where they lie lower. A reaction's top is its highest saddle, or what stands in for one, and its products may lie higher still. Its barrier is that top above the whole molecule's bound state, as it's given. No barrier was searched between that state and the gas or a path's start, so the desorption barrier is taken as the binding's size. A reaction's values are those of the site where its path was followed, and its product may lie lower at another. A table of the fastest reaction's rates takes each method's own fastest at each temperature. But on a layer each reaction's way in from the gas was followed too, and gives the top where it's the harder step. A layer's loss counts from the intact layer, with any co-reactant apart. It's that of one of the better-held molecules, so a weaker one may go sooner, and the last ones later. A method that has no value for it is given r²SCAN+rVV10's in the fates. Those and the uptakes are a freshly dosed layer's, before any co-reactant. A star marks what is bound to the surface, and ·H a molecule or ligand that has taken up a hydrogen.", "rates": {"about": "Rates are by transition-state theory, from each named method's energies on r²SCAN+rVV10's structures, with a value for each temperature. The spread is the range of the methods' logarithms. rev-vdW-DF2 and optB88-vdW are close kin, so their agreement shows little. Gases are ideal, with their translation, rigid rotation, symmetry number and spin. Calculated vibrations are r²SCAN+rVV10's harmonic ones, of the whole molecule and of the surface's light atoms that it engages. A small imaginary one counts as real, and any under 50 cm⁻¹ is raised to that. Estimated vibrations come from a rule of ours, which turns a gas's rigid motions into soft vibrations and is fitted to calculated ones, so their prefactors are only typical ones. On 919 calculated states, most of them outside that fit, it misses the free energy's thermal part by 12% on average (about 13-fold in a rate at 280 °C), and by far more with bulky ligands, so it's shifted to match a like calculated state where there is one. For a bulky precursor that is bonded or reacting on an insulator's layer, that shift instead comes from fits of ours to how tightly its structure is held, made on about 4,000 calculated states. With each face left out in turn, they miss those states' thermal part by 5% on average (about threefold in a rate at 250 °C). They're less sure in the most crowded states, and at a top that is no saddle. On a conductor's layer the same fits are used, and are less sure, since they were made on insulators. They're corrected there by half of their mean miss on the clean face, for that precursor or else for others. Every site is taken to cover 0.2 nm², to match the calculated one, to ignore its neighbours and to trap each molecule that strikes it while it's empty. Desorption follows from that by detailed balance. “At once” marks a constant over kT/h, about 10¹³ s⁻¹, where this theory fails and no spread is given. A reaction's rate is how fast an unreacted site is converted for good, if that were its only reaction. A product can fall back until its by-product leaves, or until a further step uses it up, which is assumed to take a second. Only the time that a site spends unreacted is counted, so a rate can exceed that step's. A reaction with no barrier, whose product lies below the bound molecule, is taken straight from the gas, with no wait as that molecule, so its rate is an upper limit. A layer's group that leaves as a molecule counts as lost only once it's in the gas. An H atom that splits off an arriving molecule on a metal is assumed not to return. The rate includes the wait for a molecule, so it can't exceed the collisions, and methods that all reach that limit may still differ on the barrier. Tunnelling, other conformers and a weakly bound molecule's free gliding are left out, so the spread isn't the whole error. These are single steps on an ideal face, and not rates of growth.", "celsius": [150, 250, 350], "pressures_Pa": {"precursor": 10, "inhibitor": 100, "co-reactant": 100}}, "surfaces": {"Ru(10-10)": {"is": "bare Ru(10-10)", "note": "In r²SCAN+rVV10 this slab is slightly lower with weak magnetic moments, which are probably an artefact of the functional.", "work_function_eV": {"r²SCAN+rVV10": 4.86}}, "SiO₂": {"is": "amorphous SiO₂ with 4.1 OH per nm²", "note": "This is one patch of 1.5 nm² of one glass, whose sites differ from each other and from other patches'. It has strained small rings, and hollows about 5 Å deep.", "its_form_here": "These are the values of another form of the surface, 0.02 eV below the prepared one in r²SCAN+rVV10, to which it relaxed once a molecule was taken off.", "slab's_band_edges_from_the_vacuum_eV": {"r²SCAN+rVV10": {"highest_filled": -7.92, "lowest_empty": -1.73}, "HSE06-D3(BJ)": {"highest_filled": -8.86, "lowest_empty": -1.55}}}}, "precursor_on_the_clean_surfaces": {"SiO₂": {"cell": "1.45 nm², 101 atoms before the gas, 1×1 k-points and 540 eV", "whole_molecule": {"held_by": "1 hydrogen bond between its O and the face's H", "shortest_distances_Å": {"its O to the face's H": 2.04}, "bader_charge_of_the_bound_molecule_e": 0.04, "binding_energy_eV": {"r²SCAN+rVV10": -0.86, "rev-vdW-DF2": -0.73, "optB88-vdW": -1.06, "HSE06-D3(BJ)": -0.93, "ωB97M-V": -0.89, "spread": "0.33 eV (38%)"}, "vibrations": "calculated", "desorption": {"log10_prefactor_per_second_at_250_C": 17.6, "log10_rate_constant_per_second": {"r²SCAN+rVV10": [8.8, 10.5, 11.6], "rev-vdW-DF2": [10.3, 11.7, 12.7], "optB88-vdW": [6.3, 8.5, 9.9], "HSE06-D3(BJ)": [7.9, 9.8, 11.0], "ωB97M-V": [8.4, 10.2, 11.4], "spread": [4.0, 3.2, 2.8]}}}, "fastest_reaction_by_r²SCAN+rVV10_at_250_C": {"equation": "O–H* + Ru(tmm)(CO)₃ → O–Ru(CO)₃(tmm·H)*", "doubts": ["Some of these results are doubtful; see the notes after them."], "sort": "addition of the face's O–H to its tmm ligand and its Ru", "lengths_at_its_top_Å": {"O–H, parting": 1.51, "H–C, forming": 1.3, "Ru–O, forming": 3.41}, "bader_charge_of_the_gas's_atoms_at_its_end_e": 0.73, "reaction_energy_eV": {"r²SCAN+rVV10": -1.23, "rev-vdW-DF2": -1.05, "optB88-vdW": -1.39, "HSE06-D3(BJ)": -1.19, "ωB97M-V": -1.33, "spread": "0.34 eV (28%)"}, "vibrations": "calculated", "log10_prefactor_per_second_at_250_C": 12.0, "notes_on_the_results": {"doubts": ["By r²SCAN+rVV10 at 250 °C its product mostly falls back, so its rate rests on the assumed further step, and would be higher if that is quicker.", "Its reaction energy is that of a lower form of the product, to which no way was calculated."]}}, "other_reactions": [{"equation": "Ru(tmm)(CO)₃ → Ru(tmm)(CO)₂* + CO", "doubts": ["Some of these results are doubtful; see the notes after them."], "r²SCAN+rVV10": {"reaction_energy_with_the_by_product_in_the_gas_eV": 0.93}, "notes_on_the_results": {"doubts": ["Its saddle is very loose, or another motion's."]}}]}}, "inhibitor_on_the_clean_surfaces": {"Ru(10-10)": {"cell": "0.92 nm², 64 atoms before the gas, 3×3 k-points and 510 eV", "whole_molecule": {"held_by": "1 bond between its N and the face's Ru", "shortest_distances_Å": {"its N to the face's Ru": 2.3}, "its_most_stretched_bond": "Si–N, by 5%", "bader_charge_of_the_bound_molecule_e": 0.03, "binding_energy_eV": {"r²SCAN+rVV10": -1.87, "rev-vdW-DF2": -1.58, "optB88-vdW": -1.63, "spread": "0.29 eV (16%)"}, "vibrations": "calculated", "desorption": {"log10_prefactor_per_second_at_250_C": 19.0, "log10_rate_constant_per_second": {"r²SCAN+rVV10": [-2.7, 1.5, 4.3], "rev-vdW-DF2": [0.7, 4.2, 6.6], "optB88-vdW": [0.2, 3.8, 6.2], "spread": [3.4, 2.7, 2.3]}}}, "fastest_reaction_by_r²SCAN+rVV10_at_250_C": {"equation": "SiMe₃(NMe₂) → C₅H₁₄NSi* + H*, by C–H scission", "doubts": ["Some of these results are doubtful; see the notes after them."], "sort": "scission of one of its C–H bonds", "lengths_at_its_top_Å": {"C–H, parting": 1.49}, "bader_charge_of_the_gas's_atoms_at_its_end_e": -0.53, "reaction_energy_eV": {"r²SCAN+rVV10": -2.36, "rev-vdW-DF2": -2.08, "optB88-vdW": -2.09, "spread": "0.28 eV (12%)"}, "vibrations": "calculated", "log10_prefactor_per_second_at_250_C": 12.7, "notes_on_the_results": {"doubts": ["Its reaction energy is that of a lower form of the product, to which no way was calculated."]}}, "other_reactions": [{"equation": "SiMe₃(NMe₂) → SiMe₃* + NMe₂*", "r²SCAN+rVV10": {"reaction_energy_eV": -2.11}}]}, "SiO₂": {"cell": "1.45 nm², 101 atoms before the gas, 1×1 k-points and 540 eV", "whole_molecule": {"held_by": "1 hydrogen bond between its N and the face's H", "shortest_distances_Å": {"its N to the face's H": 1.61}, "its_most_stretched_bond": "Si–N, by 3%", "bader_charge_of_the_bound_molecule_e": 0.12, "binding_energy_eV": {"r²SCAN+rVV10": -1.08, "rev-vdW-DF2": -1.06, "optB88-vdW": -1.3, "HSE06-D3(BJ)": -1.18, "ωB97M-V": -1.06, "spread": "0.24 eV (22%)"}, "vibrations": "calculated", "desorption": {"log10_prefactor_per_second_at_250_C": 18.4, "log10_rate_constant_per_second": {"r²SCAN+rVV10": [6.5, 8.8, 10.3], "rev-vdW-DF2": [6.8, 9.0, 10.5], "optB88-vdW": [4.0, 6.7, 8.6], "HSE06-D3(BJ)": [5.4, 7.9, 9.6], "ωB97M-V": [6.9, 9.1, 10.6], "spread": [2.9, 2.4, 2.0]}}}, "fastest_reaction_by_r²SCAN+rVV10_at_250_C": {"equation": "O–H* + SiMe₃(NMe₂) → O–SiMe₃* + HNMe₂", "doubts": ["Some of these results are doubtful; see the notes after them."], "sort": "exchange of its NMe₂ with the face's O–H", "lengths_at_its_top_Å": {"O–H, parting": 2.16, "H–N, forming": 1.02, "Si–O, forming": 1.93}, "reaction_energy_with_the_by_product_in_the_gas_eV": {"r²SCAN+rVV10": -0.99, "rev-vdW-DF2": -0.92, "optB88-vdW": -1.02, "HSE06-D3(BJ)": -1.01, "ωB97M-V": -1.0, "spread": "0.10 eV (10%)"}, "desorption_barrier_of_the_by_product_eV": {"r²SCAN+rVV10": 0.51, "rev-vdW-DF2": 0.47, "optB88-vdW": 0.66, "HSE06-D3(BJ)": 0.54, "ωB97M-V": 0.54, "spread": "0.19 eV (37%)"}, "vibrations": "calculated", "log10_prefactor_per_second_at_250_C": 12.1, "notes_on_the_results": {"doubts": ["An approximate top stands in for its transition state, so its rate is rough.", "Its top is a saddle that a separate search of ours found, and wasn't converged again here."]}}}}, "inhibitor_layers": {"Ru(10-10)": {"form": "a layer of SiC₅H₁₄N from SiMe₃(NMe₂), held by C–Ru and N–Ru bonds (SiMe₃(NMe₂) → SiC₅H₁₄N* + ½ H₂)", "doubts": ["Some of these results are doubtful; see the notes after them."], "molecules_in_the_cell": 2, "molecules_per_nm2": 2.2, "height_Å": 5.8, "bonds_to_the_face": {"C–Ru": {"for_each_molecule": 1.0, "mean_Å": 2.13}, "N–Ru": {"for_each_molecule": 0.5, "mean_Å": 2.24}}, "share_of_the_face_hidden_from_above": 0.79, "widest_opening_from_above_Å": 3.9, "widest_opening_with_one_missing_Å": 4.4, "energy_of_adding_the_first_eV": {"r²SCAN+rVV10": -1.75, "rev-vdW-DF2": -1.53, "optB88-vdW": -1.42, "spread": "0.33 eV (19%)"}, "loss_by_heat": {"equation": "C₅H₁₄NSi* → CH₂* + C₄H₁₂NSi*", "doubts": ["Only the scission of one of each molecule's Si–C bonds was searched. Its other bonds may part far sooner.", "Some of these results are doubtful; see the notes after them."], "reaction_energy_eV": {"r²SCAN+rVV10": -0.29, "rev-vdW-DF2": -0.29, "optB88-vdW": -0.24, "spread": "0.05 eV (17%)"}, "vibrations": "calculated and estimated", "log10_rate_of_crossing_its_top_per_molecule_per_second": {"r²SCAN+rVV10": [9.3, 9.9, 10.3], "rev-vdW-DF2": [9.8, 10.3, 10.6], "optB88-vdW": [9.2, 9.8, 10.3], "spread": [0.6, 0.5, 0.3]}, "notes_on_the_results": {"doubts": ["By r²SCAN+rVV10 at 250 °C its product mostly falls back, so its rate of crossing is an upper limit on its decomposing by this path.", "In C₅H₁₄NSi* → CH₂* + C₄H₁₂NSi* nothing was followed to the gas. Its products lie where the path ended, which may be far above their lowest places. So the molecule may decompose nearly as fast as it crosses that top."]}}, "notes_on_the_results": {"doubts": ["The program warned of the cell with 3 molecules (density in vacuum, unconfirmed state)."]}}, "SiO₂": {"form": "a layer of SiC₃H₉ from SiMe₃(NMe₂), held by Si–O bonds, in place of some of the face's H (SiMe₃(NMe₂) + H* → SiC₃H₉* + C₂H₇N)", "molecules_in_the_cell": 4, "molecules_per_nm2": 2.8, "height_Å": 3.1, "bonds_to_the_face": {"Si–O": {"for_each_molecule": 1.0, "mean_Å": 1.67}}, "share_of_the_face_hidden_from_above": 0.79, "widest_opening_from_above_Å": 3.2, "widest_opening_with_one_missing_Å": 5.1, "face's_protons_left_in_the_cell": {"O–H": 2}, "energy_of_adding_the_first_eV": {"r²SCAN+rVV10": -1.06, "rev-vdW-DF2": -0.97, "optB88-vdW": -1.11, "HSE06-D3(BJ)": -1.12, "ωB97M-V": -1.06, "spread": "0.15 eV (14%)"}, "loss_by_heat": {"equation": "C₃H₉OSi* + H* → C₃H₁₀OSi", "doubts": ["Some of these results are doubtful; see the notes after them."], "reaction_energy_with_the_by_product_in_the_gas_eV": {"r²SCAN+rVV10": 2.16, "rev-vdW-DF2": 1.95, "optB88-vdW": 2.21, "HSE06-D3(BJ)": 2.31, "ωB97M-V": 2.17, "spread": "0.36 eV (17%)"}, "vibrations": "calculated and estimated", "log10_rate_per_molecule_per_second": {"r²SCAN+rVV10": [-5.6, -1.4, 1.1], "rev-vdW-DF2": [-3.7, -0.4, 1.9], "optB88-vdW": [-6.0, -1.5, 1.2], "HSE06-D3(BJ)": [-7.2, -2.5, 0.2], "ωB97M-V": [-5.7, -1.7, 0.8], "spread": [3.5, 2.1, 1.7]}, "notes_on_the_results": {"doubts": ["Its top has no imaginary vibration among the atoms that were moved, so it's very flat, or needs more of the face to move.", "A path with a saddle 0.28 eV lower was passed over, for its poorer product or its other stages.", "The step C₃H₉OSi* + H* → C₃H₁₀OSi uses up a cell's 2 remaining acidic H, so by itself it can take at most 2 of its 4 molecules, and only thins the layer.", "The layer is crowded, in that its weakest molecule gains 0.4 eV less than a lone one in r²SCAN+rVV10. Any one molecule's loss can relieve that, so a fast loss may only thin the layer."]}}, "loss_by_H₂": {"equation": "C₃H₉Si* + H₂ → C₃H₁₀Si + H*", "doubts": ["Some of these results are doubtful; see the notes after them."], "reaction_energy_with_the_by_product_in_the_gas_eV": {"rev-vdW-DF2": 1.13, "optB88-vdW": 1.4, "HSE06-D3(BJ)": 1.21, "ωB97M-V": 1.29}, "vibrations": "calculated", "log10_rate_per_molecule_per_second": {"rev-vdW-DF2": [-24.9, -19.4, -15.7], "optB88-vdW": [-25.6, -20.0, -16.1], "HSE06-D3(BJ)": [-25.7, -16.2], "ωB97M-V": [-27.4, -21.4, -17.4]}, "notes_on_the_results": {"doubts": ["The layer is crowded, in that its weakest molecule gains 0.4 eV less than a lone one in r²SCAN+rVV10. Any one molecule's loss can relieve that, so a fast loss may only thin the layer."]}}}}, "precursor_on_a_full_layer": {"Ru(10-10)": {"note": "These take the layer as given, though r²SCAN+rVV10 doesn't show it to stay at 150 or 250 or 350 °C.", "cell": "0.92 nm², with 106 atoms in the slab and its layer, 3×3 k-points and a cutoff of 540 eV", "whole_molecule": {"held_by": "no bond or hydrogen bond, going by distances", "shortest_distances_Å": {"its H to an inhibitor's H": 2.23}, "height_of_its_Ru_above_the_undisturbed_layer's_highest_heavy_atom_Å": 0.4, "bader_charge_of_the_bound_molecule_e": -0.03, "binding_energy_eV": {"r²SCAN+rVV10": -0.83, "rev-vdW-DF2": -0.68, "optB88-vdW": -0.98, "spread": "0.30 eV (36%)"}, "vibrations": "estimated", "desorption": {"log10_prefactor_per_second_at_250_C": 17.6, "log10_rate_constant_per_second": {"r²SCAN+rVV10": [9.0, 10.7, 11.8], "rev-vdW-DF2": [10.8, 12.1, 13.0], "optB88-vdW": [7.2, 9.2, 10.5], "spread": [3.6, 2.9, 2.5]}}}, "other_reactions": [{"doubts": ["Some of these results are doubtful; see the notes after them."], "r²SCAN+rVV10": {"reaction_energy_eV": -2.85}, "notes_on_the_results": {"doubts": ["Its top is a constrained structure, and no saddle.", "Its top is a structure with the whole precursor held where its way in between the inhibitors was hardest in the learned potential. That top, and so the barrier, are those of getting in between the inhibitors, and not of the change in bonds.", "The search moved inhibitors by up to 2.1 Å across the face, and the energies include that. No barrier to those moves was calculated, so the layer may block more than this shows.", "Other bonds changed too, or an inhibitor was pushed up, and the energies include that."]}}, {"equation": "[C₅H₁₄NSi]* + Ru(tmm)(CO)₃ → [C₅H₁₄NSi]Ru(tmm)(CO)₂* + CO, where the inhibitor's group is in square brackets", "doubts": ["Some of these results are doubtful; see the notes after them."], "r²SCAN+rVV10": {"reaction_energy_with_the_by_product_in_the_gas_eV": 0.81}, "notes_on_the_results": {"doubts": ["Its saddle wasn't followed down to the reactants and the products."]}}]}, "SiO₂": {"note": "These take the layer as given, though r²SCAN+rVV10 doesn't show it to stay at 350 °C.", "cell": "1.45 nm², with 149 atoms in the slab and its layer, 1×1 k-points and a cutoff of 540 eV", "not_searched": ["No attack on the inhibitor was searched, since none of the usual sorts suits it and this precursor."], "whole_molecule": {"held_by": "no bond or hydrogen bond, going by distances", "shortest_distances_Å": {"its O to the face's Si": 3.42}, "height_of_its_Ru_above_the_undisturbed_layer's_highest_heavy_atom_Å": 1.5, "bader_charge_of_the_bound_molecule_e": -0.02, "binding_energy_eV": {"r²SCAN+rVV10": -0.53, "rev-vdW-DF2": -0.45, "optB88-vdW": -0.72, "HSE06-D3(BJ)": -0.57, "ωB97M-V": -0.59, "spread": "0.27 eV (51%)"}, "vibrations": "estimated", "desorption": {"log10_rate_constant_per_second": {"r²SCAN+rVV10": [12.6, "at once", "at once"], "rev-vdW-DF2": ["at once", "at once", "at once"], "optB88-vdW": [10.3, 11.7, 12.6], "HSE06-D3(BJ)": [12.1, "at once", "at once"], "ωB97M-V": [11.8, 12.9, "at once"]}}}, "other_reactions": [{"equation": "O–H* + Ru(tmm)(CO)₃ → O–Ru(CO)₃(tmm·H)*", "doubts": ["Some of these results are doubtful; see the notes after them."], "r²SCAN+rVV10": {"reaction_energy_eV": 1.49}, "notes_on_the_results": {"doubts": ["At 250 °C its product mostly falls back.", "Its saddle wasn't followed down to the reactants and the products."]}}]}}, "precursor_on_a_layer_with_one_molecule_missing": {"Ru(10-10)": {"note": "These take the layer as given, though r²SCAN+rVV10 doesn't show it to stay at 150 or 250 or 350 °C.", "cell": "0.92 nm², with 85 atoms in the slab and its layer, 3×3 k-points and a cutoff of 540 eV", "not_searched": ["No further reaction was searched, since in the learned potential the precursor reacts freely with the face itself."], "whole_molecule": {"held_by": "no bond or hydrogen bond, going by distances", "shortest_distances_Å": {"its H to the face's Ru": 2.49}, "height_of_its_Ru_above_the_undisturbed_layer's_highest_heavy_atom_Å": -0.2, "bader_charge_of_the_bound_molecule_e": -0.08, "binding_energy_eV": {"r²SCAN+rVV10": -0.97, "rev-vdW-DF2": -0.77, "optB88-vdW": -0.99, "spread": "0.22 eV (23%)"}, "vibrations": "estimated", "desorption": {"log10_prefactor_per_second_at_250_C": 17.6, "log10_rate_constant_per_second": {"r²SCAN+rVV10": [7.3, 9.3, 10.6], "rev-vdW-DF2": [9.8, 11.3, 12.3], "optB88-vdW": [7.1, 9.1, 10.4], "spread": [2.7, 2.2, 1.9]}}}, "other_reactions": [{"equation": "Ru(tmm)(CO)₃ → its products* (Ru–C parted)", "doubts": ["Some of these results are doubtful; see the notes after them."], "r²SCAN+rVV10": {"reaction_energy_eV": -4.26}, "notes_on_the_results": {"doubts": ["No barrier was found.", "That nothing hinders its way from the gas is the learned potential's finding alone.", "The search moved inhibitors by up to 1.6 Å across the face, and the energies include that. No barrier to those moves was calculated, so the layer may block more than this shows."]}}]}, "SiO₂": {"note": "These take the layer as given, though r²SCAN+rVV10 doesn't show it to stay at 350 °C.", "cell": "1.45 nm², with 137 atoms in the slab and its layer, 1×1 k-points and a cutoff of 540 eV", "not_searched": ["No attack on the inhibitor was searched, since none of the usual sorts suits it and this precursor."], "whole_molecule": {"held_by": "no bond or hydrogen bond, going by distances", "shortest_distances_Å": {"its H to the face's Si": 3.04}, "height_of_its_Ru_above_the_undisturbed_layer's_highest_heavy_atom_Å": 0.5, "bader_charge_of_the_bound_molecule_e": -0.01, "binding_energy_eV": {"r²SCAN+rVV10": -0.66, "rev-vdW-DF2": -0.52, "optB88-vdW": -0.85, "HSE06-D3(BJ)": -0.64, "ωB97M-V": -0.72, "spread": "0.33 eV (50%)"}, "vibrations": "estimated", "desorption": {"log10_prefactor_per_second_at_250_C": 17.6, "log10_rate_constant_per_second": {"r²SCAN+rVV10": [11.0, 12.3, "at once"], "rev-vdW-DF2": [12.6, "at once", "at once"], "optB88-vdW": [8.8, 10.5, 11.6], "HSE06-D3(BJ)": [12.4, "at once"], "ωB97M-V": [10.4, 11.8, 12.7]}}}, "fastest_reaction_by_r²SCAN+rVV10_at_250_C": {"equation": "O–H* + Ru(tmm)(CO)₃ → O–Ru(CO)₃(tmm·H)*", "doubts": ["Some of these results are doubtful; see the notes after them."], "sort": "addition of the face's O–H to its tmm ligand and its Ru", "lengths_at_its_top_Å": {"O–H, parting": 1.6, "H–C, forming": 1.22, "Ru–O, forming": 3.1}, "reaction_energy_eV": {"rev-vdW-DF2": 0.03, "optB88-vdW": -0.38, "HSE06-D3(BJ)": -0.05, "ωB97M-V": -0.35}, "vibrations": "estimated", "log10_prefactor_per_second_at_250_C": 12.5, "notes_on_the_results": {"doubts": ["By r²SCAN+rVV10 at 250 °C its product mostly falls back, so its rate rests on the assumed further step, and would be higher if that is quicker."]}}, "other_reactions": [{"equation": "Ru(tmm)(CO)₃ → Ru(tmm)(CO)₂* + CO", "r²SCAN+rVV10": {"reaction_energy_with_the_by_product_in_the_gas_eV": 1.1}}]}}, "comparison": {"about": "These are calculated steps on ideal slabs, and no forecast of whether or where a film grows, even where the methods agree. A rule that we built on such steps called 22 of 50 published cases of selective deposition rightly (44%), where always saying “no selectivity” gets 25. What follows comes from the same states as the rates above. The precursor's uptake is how often an empty site gains it for at least a second. Where the bound molecule stays that long, every collision is assumed to count, less any that a calculated saddle before that state turns back. Otherwise it's the collisions times the chance of its likeliest reaction that leaves its central atom there. It has a range where a product can fall back or carry that atom off, or where the whole molecule, if it ignored its neighbours, would fill most sites but leaves within a second, as the further step that uses that state up takes a second or no time. Where r²SCAN+rVV10 has a by-product leave within that second, its calculated exit is the further step, and gives no range. By our own criterion the inhibitor stays where a lone molecule takes the layer's form within 100 s at 100 Pa, and then can't return to the gas within a second. A form that loses an H to a metal, or an acidic one to a bare metallic nitride's N or a metal's adsorbed O (whose hop to the metal is assumed), stays instead unless it's over 0.2 eV uphill in free energy, with that H adsorbed or gone as H₂ at 0.1 Pa, and always where we lack the H's energy. The layer is then taken to be complete, unless heat removes one of its molecules, or takes one over the top of a scission on a metal (other than a β hydrogen's), within a second, which may only thin it, and the precursor then has no rate. Nor has it where a form that wouldn't last crosses such a top, or loses one of two fragments other than H, sooner than it returns to the gas. Otherwise, where no form stays the surface is taken to be clean, though a few molecules may still break there, and where only another form does, whose layer wasn't calculated, the precursor has no rate. A layer is full by our own cut-off on what a further molecule gains, and a missing molecule's site is as it was before the inhibitor came. Further bonds, cross-links and reactions of a molecule's leftover ligands are left out, and only a few sorts of loss were searched. A form that has given off a by-product is assumed not to return, though on a hydroxylated oxide it might, by taking a neighbouring OH's proton.", "the_inhibitor's_fate": {"Ru(10-10)": {"note": "These leave out a possible way of decomposing, which wasn't searched.", "r²SCAN+rVV10": ["thins or decomposes", "thins or decomposes", "thins or decomposes"], "rev-vdW-DF2": ["thins or decomposes", "thins or decomposes", "thins or decomposes"], "optB88-vdW": ["thins or decomposes", "thins or decomposes", "thins or decomposes"]}, "SiO₂": {"r²SCAN+rVV10": ["stays", "stays", "is thinned by heat"], "rev-vdW-DF2": ["stays", "stays", "is thinned by heat"], "optB88-vdW": ["stays", "stays", "is thinned by heat"], "HSE06-D3(BJ)": ["stays", "stays", "is thinned by heat"], "ωB97M-V": ["stays", "stays", "is thinned by heat"]}}, "log10_of_the_precursor's_uptake_on_Ru(10-10)_over_that_on_SiO₂": {"without the inhibitor": {"r²SCAN+rVV10": [7.6, 8.0, "7.0 to 9.6"], "rev-vdW-DF2": [8.5, "7.9 to 9.6", "7.5 to 11.0"], "optB88-vdW": [4.5, "4.7 to 6.4", "4.8 to 8.3"], "spread": [4.0, 3.3, 2.7]}}, "at_250_C": {"the inhibitor": "By r²SCAN+rVV10, on Ru(10-10) the inhibitor thins or decomposes, and on SiO₂ it stays. On Ru(10-10) heat breaks up a better-held molecule of the layer in very roughly 10^-10 s (C₅H₁₄NSi* → CH₂* + C₄H₁₂NSi*, -0.3 eV), though its fragments may rejoin. What that leaves can differ from the calculated gap. On SiO₂ the inhibitor's own barrier is rough, as its top is no saddle. On SiO₂ heat removes a better-held molecule of the layer in very roughly 10^1 s (C₃H₉OSi* + H* → C₃H₁₀OSi, +2.2 eV), but that uses up the acidic H, and so only thins it. What that leaves can differ from the calculated gap. On SiO₂ one more molecule would still lower the free energy, by about 0.5 eV. On SiO₂ our full layer is denser than most measured trimethylsilyl layers on silica, so a real one may block far less.", "without the inhibitor": "By r²SCAN+rVV10, on Ru(10-10) the precursor binds by 5.1 eV and stays, and is assumed to be taken up at every collision, which is an upper limit, as any barrier on its way in is left out. On Ru(10-10) its bound state already has a bond far longer than in the gas, and so is partly reacted. On SiO₂ the precursor is taken up by reacting (O–H* + Ru(tmm)(CO)₃ → O–Ru(CO)₃(tmm·H)*), at about 10^-4 s⁻¹. Its calculated uptake is at least tenfold faster on Ru(10-10) by all 3 methods."}}}